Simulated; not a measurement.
{"formula": "Rb4GaBr7", "space_group": "C2", "property": "relaxed structure and formation energy", "method": {"name": "r²SCAN+rVV10", "program": "dft"}, "notes": ["A learned potential took the relaxation's first steps, and DFT finished it. No distortion of lower symmetry was looked for, except any that an order of spins or orbitals brings, so the crystal may be unstable against one.", "The hull is built from a list of measured and predicted phases of these elements, in the same method. Most of those were relaxed by a learned potential and then loosely by DFT, which in a few left the potential's cell as it was.", "A label such as Rb1 counts that element's sites, in the structure's order.", "The formation energy is relative to bcc Rb, α-Ga and solid Br₂.", "Our list of phases has no other structure of this formula, so none was compared.", "The gap of a halide in r²SCAN+rVV10 is typically 25 to 35% too narrow, by our tests."], "structure": {"cell": {"a": 14.531, "b": 6.832, "c": 10.135, "beta": 118.89}, "sites": [["Rb", "4c", 0.1293, 0, 0.8153], ["Rb", "4c", 0.1446, 0.5075, 0.5046], ["Ga", "2a", 0, 0.5137, 0], ["Br", "2a", 0, 0.1745, 0], ["Br", "4c", 0.1009, 0.5038, 0.8221], ["Br", "4c", 0.1225, 0.0104, 0.4754], ["Br", "4c", 0.1398, 0.6959, 0.1774]], "relaxed_in": "r²SCAN+rVV10", "before_relaxation": {"source": "a calculated one from the Alexandria database", "space_group": "C2", "cell": {"a": 15.185, "b": 7.013, "c": 10.491, "beta": 112.68}, "sites": [["Rb", "4c", 0.1008, 0, 0.7818], ["Rb", "4c", 0.1428, 0.5096, 0.4824], ["Ga", "2a", 0, 0.5084, 0], ["Br", "2a", 0, 0.172, 0], ["Br", "4c", 0.0756, 0.5046, 0.7924], ["Br", "4c", 0.1278, 0.0113, 0.4787], ["Br", "4c", 0.137, 0.6761, 0.1456]]}}, "values": {"formation_energy_eV_per_atom": -1.606, "energy_above_hull_meV_per_atom": 72, "cohesive_energy_eV_per_atom": 3.0, "band_gap_eV": 2.98, "gap_is_direct": true, "least_direct_gap_eV": 2.98, "density_g_per_cm3": 3.66, "volume_Å3_per_atom": 36.71, "magnetic_order": "none", "dimensions_of_bonding": 3, "is_polar": true, "nearest_neighbours_Å": {"Ga–Br": 2.32, "Rb–Br": 3.29}, "neighbours": {"Rb1": "8 Br at 3.40 to 4.16 Å [1 more Br at 4.46 Å]", "Rb2": "7 Br at 3.29 to 3.87 Å", "Ga": "5 Br (3 at 2.32 and 2 at 2.82 Å) [GaBr₃ trigonal plane]", "Br1": "1 Ga at 2.32 Å and 2 Rb at 3.44 Å", "Br2": "1 Ga at 2.82 Å and 5 Rb at 3.42 to 3.87 Å", "Br3": "5 Rb at 3.29 to 3.45 Å", "Br4": "1 Ga at 2.32 Å and 4 Rb at 3.53 to 4.16 Å"}, "lowest_mixture_of_other_formulas": [{"formula": "RbBr", "space_group": "Pm-3m", "share_of_atoms": 0.5, "formation_energy_eV_per_atom": -1.985, "structure_is_from": "the Materials Project"}, {"formula": "RbGaBr4", "space_group": "P2_1/c", "share_of_atoms": 0.5, "formation_energy_eV_per_atom": -1.372, "structure_is_by_analogy": true}], "energy_above_that_mixture_meV_per_atom": 72}, "notes_on_the_results": {"notes": ["The RbBr in the mixture lies 3 meV per atom below its usual form, which is in space group Fm-3m (COD 9009737).", "No moments survive from a start with parallel spins.", "The band gap is direct, at Γ."], "on_the_method": {"known_error": "On compounds with a large volume per atom in our tests, it missed measured formation enthalpies by 0.06 eV per atom and volumes by 1.7% on average. Its competing phases and elements may have used any of our builds. Put on one zero, their energies agreed within 0.13 meV per atom in nine of ten, but about one magnetic run in fifty ended in another state."}}, "run_times": {"relaxation_and_ground_state": ["The learned potential PET-MAD, first guess at the structure, which DFT may not use (12 atoms): 19 s on 4 vCPUs (AMD EPYC).", "r²SCAN+rVV10 single point (12 atoms, 30 k-points, spin-polarised): 10 s on 16 vCPUs (Intel Xeon).", "r²SCAN+rVV10 relaxation, 3 runs (12 atoms): from 9 s (30 k-points, 8 steps) to 14 s (100 k-points, 2 steps) on 16 vCPUs, summing to 32 s.", "r²SCAN+rVV10 single point with band energies (12 atoms, 30 k-points, bands at 64 k-points): 24 s on 16 vCPUs (Intel Xeon).", "r²SCAN+rVV10 single point with band energies (12 atoms, 30 k-points, bands at 12 k-points): 25 s on 4 vCPUs (Intel Xeon).", "Together these used 21 vCPU-minutes."]}}